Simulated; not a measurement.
{"formula": "Ba3Sn4Bi", "space_group": "I4/mcm", "property": "Bader charges", "method": {"name": "r²SCAN, with Bader's analysis of the density", "program": "our DFT code", "known_error": "In our tests on over 100 crystals, our DFT code's and VASP's mean charges of an element differed by 0.01 e in the median, and by about 0.3 e at most, in perchlorates, where our DFT code's match a calculation with all the electrons."}, "notes": ["A Bader charge is not an oxidation state: in a salt it's usually smaller, and in an alloy it also counts how the atoms share the space.", "Our own script averages the atoms' charges, and gives any maximum of the density on a bond between two like atoms of a non-metal or metalloid to those atoms.", "Electrons between the atoms, as in an electride, count as an atom's unless the density has a maximum there.", "The values leave out spin–orbit coupling."], "values": {"mean_charges_e": {"Ba": 1.24, "Sn": -0.58, "Bi": -1.4}, "mean_basin_volumes_Å3": {"Ba": 29.7, "Sn": 38.1, "Bi": 49.0}}, "structure": {"cell": {"a": 9.287, "c": 13.468}, "sites": [["Ba", "4a", 0, 0, 0.25], ["Ba", "8h", 0.1627, 0.6627, 0], ["Sn", "16l", 0.1419, 0.6419, 0.3026], ["Bi", "4c", 0, 0, 0]], "relaxed_in": "r²SCAN", "starting_structure": "a calculated one from the Materials Project"}, "ground_state": {"method": "r²SCAN", "program": "our DFT code", "energy_above_hull_meV_per_atom": 25, "magnetic_order": "none"}, "run_times": {"this_property": ["Our DFT code, r²SCAN single point with Bader charges (16 atoms, 200 k-points): 20 s on 16 vCPUs (AMD EPYC)."]}}